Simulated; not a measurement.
{"formula": "Pb2MnO2Cl2", "space_group": "C2/m", "property": "effective masses", "method": {"name": "r²SCAN+U+rVV10 without spin–orbit coupling or phonons, as the bare bands' conductivity masses, averaged over each edge's carriers at 300 K", "program": "The DFT code and BoltzTraP2 26.3.1"}, "notes": ["The layers lie in the ab plane.", "A carrier's mass is the harmonic mean over directions.", "The distance to the next band is the least at one k-point, among the states within 0.1 eV of the edge.", "The masses are averaged over magnetic domains.", "Spin–orbit coupling on its heavy atoms can change the masses markedly.", "The moments are held in their order, which a real crystal may have lost at 300 K. Another order, even of nearly the same energy, can halve or double a heavy mass.", "These masses can depend strongly on the U, and with the same U two codes differed by a quarter in one of our tests. Real carriers in such a crystal may hop as small polarons, which are left out.", "The remaining notes are on the crystal's structure and ground state.", "In our tests on oxides, the gap in r²SCAN with a U missed measured ones by 0.5 eV on average, and was about as often too wide as too narrow.", "With spin–orbit coupling a gap in r²SCAN+U+rVV10 is usually too narrow, so it needn't be nearer the real one than the gap without.", "r²SCAN+U+rVV10 can choose the wrong magnetic order, or give one to a crystal that really has none."], "caution": "Some of these results are doubtful; see the notes after them.", "values": {"electron_mass_mₑ": 0.48, "electron_masses_by_direction_mₑ": {"at 10° from a": 0.3, "along b": 0.52, "at 10° from the normal to the ab plane": 1.0}, "electron_mass_within_layers_mₑ": 0.39, "electron_density_of_states_mass_mₑ": 0.84, "effective_density_of_conduction_states_at_300_K_per_cm3": 1.9e+19, "distance_to_the_next_conduction_band_of_its_spin_eV": 0.51, "hole_mass_mₑ": 3.2, "hole_masses_by_direction_mₑ": {"along b": 1.9, "at 19° from [101]": 3.4, "at 11° from [10−1]": 8.9}, "hole_mass_within_layers_mₑ": 2.9, "hole_density_of_states_mass_mₑ": 5.1, "effective_density_of_valence_states_at_300_K_per_cm3": 2.9e+20, "distance_to_the_next_valence_band_of_its_spin_eV": 0.63}, "structure": {"cell": {"a": 11.984, "b": 3.754, "c": 7.594, "beta": 123.05}, "sites": [["Pb", "4i", 0.1847, 0, 0.7578], ["Mn", "2a", 0, 0, 0], ["O", "4i", 0.1876, 0, 0.0649], ["Cl", "4i", 0.4338, 0, 0.712]], "relaxed_in": "r²SCAN+U+rVV10 (U = 1.7 eV on Mn)", "starting_structure": "a calculated one from the Open Quantum Materials Database"}, "ground_state": {"method": "r²SCAN+U+rVV10", "program": "dft", "energy_above_hull_meV_per_atom": 0, "magnetic_order": "antiferromagnetic"}, "notes_on_the_results": {"notes": ["The magnetic cell is twice as large as the crystal's primitive cell. That folds the bands, so the next band can be the same one, brought from another wavevector."], "on_the_method": {"known_error": "We have no test on magnets or on bands as narrow as its holes', whose masses depend strongly on the functional and the U, and whose real carriers often hop as small polarons."}}, "run_times": {"this_property": ["r²SCAN+U+rVV10 single point with band energies, 6 runs (14 atoms, 144 k-points, spin-polarised): from 22 s to 64 s (both of those: bands at 320 k-points) on 16 vCPUs, summing to 4.3 min.", "BoltzTraP2, band interpolation and Boltzmann transport (14 atoms, 6 bands, 599 irreducible k-points): 17 s on 4 vCPUs (Intel Xeon).", "Together these used 69 vCPU-minutes."]}}